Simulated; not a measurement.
{"formula": "CoNi8", "space_group": "I4/mmm", "property": "plasma frequency and Fermi velocity", "method": {"name": "r²SCAN", "program": "The DFT code and BoltzTraP2 26.3.1", "known_error": "In our tests on 28 metals, its plasma frequencies missed the measured ones by 13% in the median and were mostly too high, most of all in the magnets Fe and FeSn, at 1.7 and 2.6 times the measured."}, "notes": ["BoltzTraP2 interpolated the bands from 1380 irreducible k-points. The sums over the Fermi surface are at 300 K, without spin–orbit coupling. The plasma frequency is Drude's, unscreened. All electrons are taken to have one mean free path λ, which isn't calculated. Correlations that make electrons heavier are left out.", "These are the figures of the magnetic order that is given, and can change much with that order.", "The remaining notes are on the crystal's structure and ground state.", "r²SCAN can give a metal moments that are too large, or that the real one lacks, and can choose the wrong order."], "structure": {"cell": {"a": 7.366, "c": 3.49}, "sites": [["Co", "2a", 0, 0, 0], ["Ni", "8h", 0.3349, 0.3349, 0], ["Ni", "8i", 0.3323, 0, 0]], "relaxed_in": "r²SCAN", "starting_structure": "a calculated one from the Alexandria database"}, "values": {"plasma_frequency_eV": 6.65, "rms_fermi_velocity_1e5_m_per_s": 4.74, "resistivity_times_mean_free_path_1e-16_ohm_m2": 7.09, "lowest_plasma_frequency_eV": 6.54, "highest_plasma_frequency_eV": 6.71, "resistivity_times_mean_free_path_along_best_axis_1e-16_ohm_m2": 6.97, "resistivity_times_mean_free_path_along_worst_axis_1e-16_ohm_m2": 7.16, "spin_polarisation_of_current_percent": 60}, "ground_state": {"method": "r²SCAN", "program": "dft", "energy_above_hull_meV_per_atom": 0, "magnetic_order": "ferromagnetic"}, "notes_on_the_results": {"notes": ["The plasma frequency is 6.71 eV in the ab plane and 6.54 along c, with a root mean square of 6.65.", "The resistivity times λ is 7.16 × 10⁻¹⁶ Ω m² in the ab plane and 6.97 along c, with a harmonic mean of 7.09.", "The mean plasma frequency is 5.95 eV for the majority spin and 2.98 eV for the minority spin, which add in squares. In these sums the two spins have 0.14 and 0.65 states per eV and atom, with root-mean-square velocities of 10.1 and 2.34 × 10⁵ m/s. With one relaxation time, the current's spin polarisation is 60%, in favour of the majority spin."]}, "run_times": {"this_property": ["r²SCAN single point with band energies, 11 runs (9 atoms, 1,280 k-points, spin-polarised): from 15 s (bands at 257 k-points) to 29 s (bands at 320 k-points) on 16 vCPUs (AMD EPYC), summing to 4.5 min.", "BoltzTraP2, band interpolation and Boltzmann transport, 4 runs (9 atoms): from 37 s (21 bands, 210 irreducible k-points) to 53 s (21 bands, 1,380 irreducible k-points) on 4 vCPUs (AMD EPYC), summing to 3.0 min.", "Together these used 84 vCPU-minutes."]}}